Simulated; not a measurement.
{"formula": "Ta6FeIn", "space_group": "Pm-3", "property": "orbital make-up of the electronic states", "method": {"name": "r²SCAN, with Löwdin's projections of the states", "program": "our DFT code", "known_error": "In our tests on 61 crystals, our DFT code and VASP agreed within 0.05 eV on a centre and 1 point on a share nine times in ten, but another choice of orbitals often changes a share by 10 to 60% of itself, and typically moves a centre by 0.1 eV, or by 0.3 for an early metal's d and 0.7 for a metal's p."}, "notes": ["Our DFT code projects the states on free atoms' orbitals, made orthogonal by Löwdin's method, and our own script averages over energy, so counts and shares are approximate.", "A shell's centre is the mean energy of the middle 80% of its filled states, over all its element's atoms, and its marks are the means around their 10% and 90% points. Its count includes its share of the bonds, so a formally empty shell has one too.", "Energies are from the Fermi level, and states are counted down to −12 eV, or −17 for Ta 5d, In 5s and In 5p. A shell may have gaps between its marks, so its centre is a mean and needn't be a level. Weight in a distant band can pull a mark far out, and the centre too.", "Densities of states are of both spins, and are converged to about 5%, except beside narrow peaks and in dips. Those at the Fermi level are averaged over about 0.1 eV, so beside a steep edge they take in its tail.", "The rest of the states lies in shells that aren't named, such as most elements' outer s, or in no orbital, as between the atoms. Most metals' empty p shells aren't projected on, so their neighbours' counts and shares take in part of that weight.", "These states are calculated without spin–orbit coupling, which would split In 5p and Ta 5d.", "The remaining notes are on the crystal's structure and ground state.", "r²SCAN puts the magnetic metals Cr, Fe and Co too low in energy beside many of their compounds, so one that has been made can seem unstable, most of all where that element is among its competing phases.", "r²SCAN can give a metal moments that are too large, or that the real one lacks, and can choose the wrong order."], "values": {"filled_shells": {"Ta 5d": {"electrons_per_atom": 4.1, "centre_eV": -2.09, "lower_mark_eV": -4.4, "upper_mark_eV": -0.5}, "Fe 3d": {"electrons_per_atom": 6.6, "centre_eV": -2.51, "lower_mark_eV": -3.9, "upper_mark_eV": -0.7}, "In 5s": {"electrons_per_atom": 1.0, "centre_eV": -7.19, "lower_mark_eV": -8.5, "upper_mark_eV": -3.5}, "In 5p": {"electrons_per_atom": 2.5, "centre_eV": -3.36, "lower_mark_eV": -5.8, "upper_mark_eV": -1.1}}, "states_at_the_fermi_level_per_eV_per_atom": 0.86, "mean_states_per_eV_per_atom_in_ranges_from_the_fermi_level": {"−1.5 to 0 eV": 0.99, "−0.3 to 0 eV": 0.7, "0 to 0.3 eV": 0.95, "0 to 1.5 eV": 0.71}, "shares_at_the_fermi_level_percent": {"Ta 5d": 79, "Fe 3d": 6, "In 5p": 3, "the rest": 11}, "states_at_the_fermi_level_per_eV_per_atom_of_its_element": {"Ta 5d": 0.91, "Fe 3d": 0.42, "In 5s": 0.032, "In 5p": 0.23}}, "structure": {"cell": {"a": 5.199}, "sites": [["Ta", "6f", 0.2434, 0, 0.5], ["Fe", "1a", 0, 0, 0], ["In", "1b", 0.5, 0.5, 0.5]], "relaxed_in": "r²SCAN", "starting_structure": "a guess, made by putting other elements into a structure that a learned potential had relaxed, and scaling its cell"}, "ground_state": {"method": "r²SCAN", "program": "our DFT code", "energy_above_hull_meV_per_atom": 96, "magnetic_order": "antiferromagnetic"}, "notes_on_the_results": {"notes": ["Within 1.5 eV of the Fermi level the density of states, per eV and atom and averaged over about 0.1 eV, is highest (1.55) at −1.20 eV. Within 1.5 eV of the Fermi level it is lowest (0.46) at +1.10 eV."]}, "run_times": {"this_property": ["Our DFT code, r²SCAN single point with density of states (16 atoms, 6×6×6 k-mesh, 11×11×11 k-mesh for the density of states, spin-polarised): 28 s on 16 vCPUs (AMD EPYC)."]}}